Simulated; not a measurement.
{"formula": "WCoNi2", "space_group": "Cmcm", "property": "magnetocrystalline anisotropy and orbital moments", "method": {"name": "r²SCAN with spin–orbit coupling, in the projected form, by second variation, summed by tetrahedra", "program": "dft", "known_error": "On 20 ferromagnetic metals in our tests, given their measured structures and orders, it had the measured easy direction for 16 and the anisotropy constant within a factor of two for 10, but another order can reverse its sign. r²SCAN has no unique form for spins that can tilt. On 60 random magnets with small cells, in the DFT code but with smearing, older PAW data and coarser k-meshes, the spin–orbit part in its multicollinear form, which we trust less, differed from the projected form's by a median of 21%, and had the other sign for 6. In the projected form, second variation came within 10% of self-consistent runs for 56 of the 58 of those that had both."}, "notes": ["In the calculated order, spins are opposed in all of the Co–Co pairs at 3.56 Å and in none at 3.66 Å. The real crystal's pattern can be another.", "With so heavy an element, second variation can be a third off a self-consistent result.", "The anisotropy is for 0 K, and includes the dipolar energy. We haven't tested the orbital moments against measurements.", "The remaining notes are on the crystal's structure and ground state.", "r²SCAN puts the magnetic metals Cr, Fe and Co too low in energy beside many of their compounds, so one that has been made can seem unstable, most of all where that element is among its competing phases.", "r²SCAN can give a metal moments that are too large, or that the real one lacks, and can choose the wrong order."], "values": {"anisotropy_constant_MJ_per_m3": 0.87, "anisotropy_energy_meV_per_magnetic_atom": 0.25, "easy_axis": "a", "hard_axis": "c", "direction_is_clear_of_the_k_point_error": true, "orbital_moments_μB": {"spins along a": {"W": -0.011, "Co": 0.041, "Ni": 0.006}, "spins along b": {"W": -0.004, "Co": 0.082, "Ni": 0.011}}}, "structure": {"cell": {"a": 4.99, "b": 8.869, "c": 4.178}, "sites": [["W", "4c", 0, 0.1742, 0.25], ["Co", "4c", 0, 0.6691, 0.25], ["Ni", "8g", 0.2484, 0.4225, 0.25]], "relaxed_in": "r²SCAN", "starting_structure": "a calculated one from the Alexandria database"}, "ground_state": {"method": "r²SCAN", "program": "dft", "energy_above_hull_meV_per_atom": 73, "magnetic_order": "antiferromagnetic"}, "notes_on_the_results": {"notes": ["Spin–orbit coupling is added to the collinear state by second variation. In r²SCAN the spin moments within atomic spheres are W ±0.05, Co ±1.11, Ni ±0.08 μB.", "The easiest direction is a. Spins along b cost 0.250 meV per magnetic atom more, and along c, the hardest, 0.834. The barrier between the first two is K = 0.87 MJ/m³, to within about 0.04 from the k-points and how they are summed.", "In meV per magnetic atom, the energy along b less that along a is made of +0.251 from spin–orbit coupling in second variation with smearing, −0.003 from removing the smearing and +0.002 from the dipolar fields between the atoms (without a sample's shape). Half the change in each element's spin–orbit energy is W +0.212, Co −0.221, Ni +0.163. That splits what two elements cause together equally between them, and would add up to the first part if second order were exact. Here the shares add up to +0.153, which is far from it, so they are at best a rough guide to which element causes the anisotropy.", "Orbital moments are means over a site's atoms, projected on orthogonalised (Löwdin) atomic orbitals, in second variation, and positive where parallel to the atom's spin.", "The dipolar part is summed over the spin density of the run without spin–orbit coupling. It leaves out each atom's field on itself, taking an atom to be all the points that lie nearest to it.", "In its projected form, r²SCAN sees the spin density only along the direction that is being tested, so a tilt of the spins away from that direction has no exchange field.", "The finest k-mesh has 1,728 points. The directions' energies are summed on it by tetrahedra, which have no smearing but converge more slowly with the k-mesh. The density, the spin and orbital moments and the elements' shares have a Gaussian smearing of 0.1 eV. The PAW data and the cutoff, of 561 eV, are the defaults of the DFT code."]}, "run_times": {"this_property": ["r²SCAN single point (16 atoms, 216 k-points, spin-polarised): 39 s on 8 vCPUs (Intel Xeon).", "NumPy and SciPy, dipolar sum over the spin density: 8 s on 8 vCPUs (Intel Xeon).", "r²SCAN single point with force-theorem magnetic anisotropy, continued from the converged state (16 atoms, 216 k-points, 1,728-point k-mesh for the non-self-consistent bands, spin-polarised): 12 min on 8 vCPUs (Intel Xeon).", "Together these used 1.7 vCPU-hours."]}}